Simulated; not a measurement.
{"formula": "CuAu2PS4", "space_group": "P1", "property": "dielectric response", "method": {"name": "r²SCAN perturbation theory, at 0 K", "program": "dft", "known_error": "In our tests against measurements, in r²SCAN, electronic permittivities over 5, in transition metals' compounds, were typically 16% too high (12 crystals), and static ones under 20 in those compounds were 13% off (10, mostly measured at room temperature)."}, "notes": ["In our tests on crystals that have gaps under 1.5 eV and no Pb or Bi, the electronic permittivity was up to 40% off.", "Our six compounds of Cu had electronic permittivities 15 to 38% too high.", "The indices and the reflectance, at normal incidence, hold well below the gap and above the vibrations, and the polarisability is by Clausius and Mossotti's relation. A single permittivity is a mean over directions, and the single index and the reflectance follow from the mean electronic permittivity. The principal indices are listed lowest first, and the birefringence is their spread.", "Tensors have x along a and y in the plane of a and b, and a Born tensor is that of the atom at its site's listed position, with a row for each direction of the field. An element's sites are numbered in the structure's order.", "The listed frequencies are harmonic, at Γ and transverse, with each degenerate set given once. Stability away from Γ wasn't calculated.", "The static permittivity is for a cell that keeps its shape, so it leaves out any part from a piezoelectric strain.", "The values leave out spin–orbit coupling.", "The remaining notes are on the crystal's structure and ground state.", "r²SCAN puts Cu's and Ag's filled d levels too high, so such a compound's gap is typically 0.6 to 1.1 eV too narrow, and can close.", "With spin–orbit coupling a gap in r²SCAN is usually too narrow, so it needn't be nearer the real one than the gap without."], "caution": "Some of these results are doubtful; see the notes after them.", "structure": {"cell": {"a": 5.914, "b": 5.968, "c": 6.129, "alpha": 118.1, "beta": 116.71, "gamma": 90.58}, "sites": [["Cu", "1a", 0, 0, 0], ["Au", "1a", 0.4802, 0.6387, 0.9466], ["Au", "1a", 0.4966, 0.7229, 0.4809], ["P", "1a", 0.7648, 0.2374, 0.4895], ["S", "1a", 0.0365, 0.5904, 0.6863], ["S", "1a", 0.4127, 0.2654, 0.2027], ["S", "1a", 0.697, 0.1824, 0.7728], ["S", "1a", 0.9074, 0.936, 0.291]], "relaxed_in": "r²SCAN", "starting_structure": "a calculated one from the Alexandria database"}, "values": {"static_permittivity": 10.1, "electronic_permittivity": 8.22, "ionic_permittivity": 1.84, "refractive_index": 2.87, "principal_refractive_indices": [2.755, 2.841, 2.997], "birefringence": 0.241, "reflectance_below_the_gap": 0.233, "electronic_polarisability_Å3_per_formula_unit": 27.6, "static_permittivity_tensor": [[9.7, 0.01, 0.09], [0.01, 10.7, 0.7], [0.09, 0.7, 9.82]], "electronic_permittivity_tensor": [[8.16, 0.21, 0.42], [0.21, 8.46, 0.48], [0.42, 0.48, 8.03]], "born_charges_e": [{"site": "Cu", "mean": 0.77, "tensor": [[0.72, -0.4, 0.02], [0.18, 0.89, 0.15], [0.15, 0.02, 0.7]]}, {"site": "Au1", "mean": 0.76, "tensor": [[0.86, -0.43, -0.05], [-0.18, 0.88, 0.09], [-0.03, 0.08, 0.54]]}, {"site": "Au2", "mean": 0.56, "tensor": [[0.35, 0.14, -0.12], [0.14, 0.62, 0.09], [-0.13, -0.02, 0.7]]}, {"site": "P", "mean": 2.97, "tensor": [[2.44, 0.21, 0.2], [0.25, 3.52, -0.62], [-0.4, 1.07, 2.94]]}, {"site": "S1", "mean": -1.29, "tensor": [[-1.12, -0.61, -0.18], [-0.41, -1.7, -0.25], [-0.34, -0.84, -1.05]]}, {"site": "S2", "mean": -1.2, "tensor": [[-1.01, 0.62, -0.16], [0.3, -1.28, 0.54], [-0.09, 0.52, -1.32]]}, {"site": "S3", "mean": -1.34, "tensor": [[-1.15, 0, 0.15], [-0.46, -1.63, 0.4], [0.41, -0.08, -1.24]]}, {"site": "S4", "mean": -1.22, "tensor": [[-1.09, 0.47, 0.13], [0.18, -1.31, -0.41], [0.44, -0.76, -1.27]]}], "infrared_active_frequencies_cm-1": [49, 57, 65, 71, 76, 93, 137, 145, 171, 191, 201, 243, 267, 305, 315, 333, 343, 378, 454, 483, 501], "permittivity_that_each_adds": [0.18, 0.27, 0.01, 0.03, 0.07, 0.13, 0.11, 0.12, 0.01, 0.04, 0.01, 0.06, 0.03, 0.02, 0.05, 0.03, 0.03, 0.02, 0.22, 0.15, 0.25], "other_optical_frequencies_cm-1": [], "highest_polar_longitudinal_frequency_cm-1": 523}, "ground_state": {"method": "r²SCAN", "program": "dft", "energy_above_hull_meV_per_atom": 57, "magnetic_order": "none"}, "notes_on_the_results": {"notes": ["The k-mesh may be coarse for the vibrations. It wasn't refined further, since a small error in their forces would change the static permittivity by under 4%.", "Of the 1.84 that the ions add to the mean permittivity, 0.27 comes from the vibration at 57 cm⁻¹ (kinetic energy 58% Au, 21% Cu and 19% S), 0.25 from that at 501 cm⁻¹ (58% P and 42% S) and 0.22 from that at 454 cm⁻¹ (60% P and 39% S). The lowest vibration that adds 0.1 or more is at 49 cm⁻¹ (60% Au, 25% Cu and 14% S), and adds 0.18. The polar vibrations' mean frequency, weighted by what each adds and taken over inverse squares, is 93 cm⁻¹.", "The lowest optical vibration's kinetic energy is 60% Au, 25% Cu and 14% S, and the highest one's 58% P and 42% S."]}, "run_times": {"this_property": ["r²SCAN DFPT Γ-point phonons, permittivity and Born charges with their ground state (8 atoms, 5×5×5 k-mesh, further k-points of its own for the field's response): 35 s on 16 vCPUs (AMD EPYC)."]}}